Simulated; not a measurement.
{"material": "TiAl(101) on K-ended KMgF₃(001) (cubic perovskite structure)", "family": "metal films on oxides and halides", "design": {"metal": "TiAl(101)", "substrate": "KMgF3(001):K"}, "interface": "TiAl(101) on K-ended KMgF₃(001) (cubic perovskite structure)", "metal_structure": "L1₀", "model": "A clean film on a clean face, at 0 K. It is strained to a common cell with at least six of its atoms to a layer, and never to a smaller one or a multiple of that, even where the two lattices match, so it usually meets the face at many different sites. The work of adhesion is the work to part them, or twice the metal's surface energy if that is less. The contact angle follows from it by the Young–Dupré equation.", "method": "r²SCAN+rVV10 with PAW at 450 eV, in the DFT code. The learned potential PET-MAD searched for the face's reconstruction and the film's placing, and DFT relaxed the lowest that it found, with the ceramic's lower half held and the film's outer layers rigid. There is no dipole correction. Each material's crystal and surface energy, and an insulator's band edges, were calculated once beforehand, and aren't among this design's timed runs.", "check_against_measurements": {"summary": "The work of adhesion was compared with published wetting, mostly read at second hand (Harding 1970, Ogino 1973, Li 1992, Gladkikh 2015, and others). Nearly all is of liquid drops, whose works were divided by 0.78, the median ratio of the liquids' measured tensions to the calculated surface energies. On 46 pairs, changes were 0.73 J/m² off, against 0.84 for predicting none, but changes of substrate alone were no better than predicting none, and Fe, Co and Ni on silica came out about 1 J/m² too low. So the least change is supported only for a change of metal. A single contact angle, fitted to all pairs, does better, at 0.60. Pairs that reacted in the laboratory were left out, though some are allowed here, such as Ti on MgO. The angle was not scored, and the height and the barrier are unchecked. Three pairs that were found later, on Y₂O₃ and BaTiO₃, were missed by 0.4 to 0.6 J/m², and leave those figures nearly as they are. Only 16 of the listed crystals were compared, so the rest are unchecked, as are films of Sb, Bi and compounds.", "properties": {"work of adhesion": {"bar": "missed, with an error in a change of 0.73 J/m² where at most 0.45 was allowed, and 73% of signs right where 80% were needed", "least_change_taken_as_resolved": "0.8 J/m²"}}, "failed": {"a work of adhesion's change between two substrates": "an error in a change of 0.68 J/m², against a bar of 0.45 and 0.60 for predicting no change"}}, "known_limit": "The work to part is the strained film's, while the metal's surface energy is the unstrained one. The contact angle, the cap on the work of adhesion and any interface energy therefore mix the two, and may be biased where the strain changes the film's area by over 5%, as it does in this cell. The size of that bias wasn't calculated.", "warnings": ["This face's ending names its highest atoms, or an ionic crystal's highest cation, which needn't make up its whole outer plane.", "The film is perfectly ordered, and none of its elements is let gather at a face. Its contact angle is only formal."], "caution": "Some of these results are doubtful; see the notes after them.", "work_of_adhesion_J_per_m2": 0.42, "work_to_part_J_per_m2": 0.42, "work_to_part_before_sides_relax_J_per_m2": 1.22, "work_to_part_by_PET_MAD_J_per_m2": 0.26, "given_back_as_sides_relax_J_per_m2": {"film": 0.25, "ceramic": 0.55}, "contact_angle_degrees": 143, "metal_surface_energy_J_per_m2": 2.05, "ceramic_surface_energy_mean_of_both_faces_J_per_m2": 0.71, "first_layer_above_highest_ceramic_atom_angstrom": 2.39, "first_layer_to_nearest_ceramic_atom": {"Al–K": {"least_angstrom": 3.38, "mean_angstrom": 3.74, "film_atoms": 6, "film_atoms_near_the_least": 2, "near_means_within_angstrom": 0.35}, "Al–F": {"least_angstrom": 3.53, "mean_angstrom": 3.7, "film_atoms": 6, "film_atoms_near_the_least": 6, "near_means_within_angstrom": 0.35}, "Al–Mg": {"least_angstrom": 5.5, "mean_angstrom": 5.8, "film_atoms": 6, "film_atoms_near_the_least": 3, "near_means_within_angstrom": 0.35}, "Ti–K": {"least_angstrom": 3.63, "mean_angstrom": 3.82, "film_atoms": 6, "film_atoms_near_the_least": 5, "near_means_within_angstrom": 0.35}, "Ti–F": {"least_angstrom": 1.93, "mean_angstrom": 3.32, "film_atoms": 6, "film_atoms_near_the_least": 2, "near_means_within_angstrom": 0.35}, "Ti–Mg": {"least_angstrom": 5.12, "mean_angstrom": 5.75, "film_atoms": 6, "film_atoms_near_the_least": 2, "near_means_within_angstrom": 0.35}}, "in_the_top_angstrom_of_a_cell_of_the_bare_face": "1 F and 1 K", "area_angstrom2": 78.5, "film_principal_strains": [-0.0114, -0.044], "angle_as_laid_between_film_shortest_in_plane_bond_and_face_shortest_repeat_degrees": 14.0, "k_mesh": [5, 2, 1], "electron_barrier_with_HSE06_edges_eV": 3.0, "ceramic_HSE06_gap_on_its_mesh_eV": 9.72, "barrier_range_over_the_middle_atoms_eV": 1.47, "barrier_definition": "The bulk's HSE06 conduction edge, lined up on the electrostatic potential at the slab's middle atoms, less the slab's r²SCAN+rVV10 Fermi level. The range is the span of those atoms' line-ups. That span is between single sites of a thin, relaxed slab, and isn't the mean's error. In 173 test designs the innermost atoms alone moved the mean by at most about 0.25 eV.", "bulk_HSE06_and_r2SCAN_edges_seconds_on_16_CPUs": 21, "crystals": ["KMgF₃ is indexed in Pm-3m, with a = 3.962 Å, as DFT relaxed it. It started from the Crystallography Open Database's entry 9006966, which PET-MAD relaxed first.", "TiAl is indexed in P4/mmm, with a = 2.806 Å, c = 4.057 Å, as DFT relaxed it. It started from the Materials Project's entry mp-1953, which PET-MAD relaxed first."], "structure_relaxed_by_PET_MAD": {"cell_angstrom": [[3.962, 3.962, 0.0], [-11.886, 7.924, 0.0], [0.0, 0.0, 31.633]], "elements": ["K", "K", "K", "K", "K", "F", "F", "F", "F", "F", "Mg", "Mg", "Mg", "Mg", "Mg", "F", "F", "F", "F", "F", "F", "F", "F", "F", "F", "K", "K", "K", "K", "K", "F", "F", "F", "F", "F", "Mg", "Mg", "Mg", "Mg", "Mg", "F", "F", "F", "F", "F", "F", "F", "F", "F", "F", "K", "K", "K", "K", "K", "F", "F", "F", "F", "F", "Mg", "Mg", "Mg", "Mg", "Mg", "F", "F", "F", "F", "F", "F", "F", "F", "F", "F", "Ti", "Ti", "Ti", "Ti", "Ti", "Ti", "Al", "Al", "Al", "Al", "Al", "Al", "Ti", "Ti", "Ti", "Ti", "Ti", "Ti", "Al", "Al", "Al", "Al", "Al", "Al", "Ti", "Ti", "Ti", "Ti", "Ti", "Ti", "Al", "Al", "Al", "Al", "Al", "Al", "Ti", "Ti", "Ti", "Ti", "Ti", "Ti", "Al", "Al", "Al", "Al", "Al", "Al"], "positions_angstrom": [[-8.139, 8.18, 15.812], [-3.798, 3.753, 15.546], [-3.736, 7.662, 15.823], [-12.044, 8.124, 15.551], [0.004, 3.958, 15.541], [-5.375, 5.388, 16.817], [-1.978, 1.978, 15.392], [-1.952, 5.853, 15.473], [-6.432, 10.437, 16.76], [1.96, 2.067, 15.478], [-5.971, 5.963, 13.465], [-1.979, 1.98, 13.461], [-1.986, 5.931, 13.541], [-5.911, 9.888, 13.473], [1.989, 1.993, 13.544], [-7.92, 5.943, 13.904], [-0.016, 5.954, 13.445], [-4.04, 5.979, 13.626], [-7.842, 9.869, 13.628], [0.019, 1.967, 13.447], [-5.941, 7.923, 13.891], [-2.007, 3.966, 13.43], [-2.029, 7.99, 13.648], [-9.855, 7.86, 13.648], [2.007, 3.955, 13.432], [-7.96, 7.966, 11.458], [-3.934, 3.927, 11.489], [-3.924, 7.881, 11.455], [-0.024, 0.03, 11.491], [0.002, 3.96, 11.491], [-6.028, 6.015, 11.558], [-1.98, 1.98, 11.496], [-2.05, 6.011, 11.55], [-5.86, 9.831, 11.563], [2.05, 1.911, 11.55], [-5.943, 5.943, 9.528], [-1.981, 1.981, 9.528], [-1.981, 5.943, 9.528], [-5.943, 9.905, 9.528], [1.981, 1.981, 9.528], [-7.924, 5.943, 9.528], [0.0, 5.943, 9.528], [-3.962, 5.943, 9.528], [-7.924, 9.905, 9.528], [0.0, 1.981, 9.528], [-5.943, 7.924, 9.528], [-1.981, 3.962, 9.528], [-5.943, 3.962, 9.528], [-9.905, 7.924, 9.528], [1.981, 3.962, 9.528], [-7.924, 7.924, 7.5], [-3.962, 3.962, 7.5], [-3.962, 7.924, 7.5], [0.0, 0.0, 7.5], [0.0, 3.962, 7.5], [-5.943, 5.943, 7.549], [-1.981, 1.981, 7.549], [-1.981, 5.943, 7.549], [-5.943, 9.905, 7.549], [-9.905, 9.905, 7.549], [-5.943, 5.943, 5.614], [-1.981, 1.981, 5.614], [-1.981, 5.943, 5.614], [-5.943, 9.905, 5.614], [-9.905, 9.905, 5.614], [-7.924, 5.943, 5.5], [0.0, 5.943, 5.5], [-3.962, 5.943, 5.5], [-7.924, 9.905, 5.5], [0.0, 1.981, 5.5], [-5.943, 7.924, 5.5], [-1.981, 3.962, 5.5], [-5.943, 3.962, 5.5], [-9.905, 7.924, 5.5], [1.981, 3.962, 5.5], [-7.898, 15.803, 19.288], [-5.232, 15.163, 19.21], [-10.54, 16.488, 19.23], [-13.2, 17.169, 18.715], [-15.809, 17.829, 19.271], [-14.447, 22.431, 18.661], [-7.214, 13.186, 19.042], [-16.435, 20.45, 19.191], [-9.867, 13.841, 18.956], [-8.55, 18.46, 19.077], [-11.174, 19.133, 19.197], [-13.828, 19.804, 19.174], [-8.736, 12.69, 21.478], [-17.984, 19.924, 21.431], [-7.413, 17.308, 21.497], [-10.061, 17.925, 21.525], [-12.707, 18.605, 21.452], [-15.358, 19.244, 21.555], [-6.735, 14.652, 21.493], [-15.986, 21.92, 21.445], [-9.41, 15.319, 21.496], [-12.072, 15.978, 21.431], [-14.675, 16.619, 21.453], [-13.384, 21.251, 21.451], [-8.273, 14.194, 23.825], [-17.518, 21.458, 23.825], [-10.915, 14.854, 23.825], [-9.594, 19.477, 23.825], [-12.235, 20.137, 23.825], [-14.877, 20.797, 23.825], [-6.292, 16.175, 23.825], [-15.537, 23.439, 23.825], [-8.934, 16.835, 23.825], [-11.575, 17.496, 23.825], [-14.216, 18.156, 23.825], [-16.858, 18.816, 23.825], [-7.846, 15.69, 26.133], [-5.204, 15.029, 26.133], [-10.487, 16.35, 26.133], [-13.129, 17.01, 26.133], [-15.77, 17.671, 26.133], [-14.449, 22.293, 26.133], [-7.185, 13.048, 26.133], [-16.43, 20.312, 26.133], [-9.827, 13.709, 26.133], [-8.506, 18.331, 26.133], [-11.148, 18.992, 26.133], [-13.789, 19.652, 26.133]]}, "structure_relaxed_by_DFT": {"cell_angstrom": [[3.962, 3.962, 0.0], [-11.886, 7.924, 0.0], [0.0, 0.0, 31.633]], "elements": ["K", "K", "K", "K", "K", "F", "F", "F", "F", "F", "Mg", "Mg", "Mg", "Mg", "Mg", "F", "F", "F", "F", "F", "F", "F", "F", "F", "F", "K", "K", "K", "K", "K", "F", "F", "F", "F", "F", "Mg", "Mg", "Mg", "Mg", "Mg", "F", "F", "F", "F", "F", "F", "F", "F", "F", "F", "K", "K", "K", "K", "K", "F", "F", "F", "F", "F", "Mg", "Mg", "Mg", "Mg", "Mg", "F", "F", "F", "F", "F", "F", "F", "F", "F", "F", "Ti", "Ti", "Ti", "Ti", "Ti", "Ti", "Al", "Al", "Al", "Al", "Al", "Al", "Ti", "Ti", "Ti", "Ti", "Ti", "Ti", "Al", "Al", "Al", "Al", "Al", "Al", "Ti", "Ti", "Ti", "Ti", "Ti", "Ti", "Al", "Al", "Al", "Al", "Al", "Al", "Ti", "Ti", "Ti", "Ti", "Ti", "Ti", "Al", "Al", "Al", "Al", "Al", "Al"], "positions_angstrom": [[-8.148, 8.195, 15.795], [-3.773, 3.744, 15.594], [-3.724, 7.656, 15.815], [-12.065, 8.136, 15.577], [0.006, 3.958, 15.639], [-5.436, 5.448, 16.659], [-1.975, 1.981, 15.362], [-1.93, 5.858, 15.431], [-6.346, 10.456, 16.602], [1.939, 2.067, 15.426], [-5.962, 5.962, 13.487], [-1.979, 1.982, 13.45], [-1.976, 5.931, 13.526], [-5.915, 9.893, 13.492], [1.981, 1.996, 13.521], [-7.919, 5.946, 13.846], [-0.01, 5.962, 13.396], [-4.027, 5.983, 13.579], [-7.852, 9.873, 13.577], [0.014, 1.965, 13.393], [-5.94, 7.927, 13.845], [-2.003, 3.969, 13.384], [-2.022, 7.986, 13.592], [-9.855, 7.869, 13.579], [2.007, 3.958, 13.382], [-7.957, 7.963, 11.502], [-3.941, 3.938, 11.521], [-3.927, 7.888, 11.504], [-0.018, 0.025, 11.519], [0.001, 3.963, 11.52], [-6.022, 6.019, 11.552], [-1.981, 1.982, 11.473], [-2.046, 6.01, 11.521], [-5.86, 9.83, 11.553], [2.049, 1.917, 11.519], [-5.943, 5.943, 9.528], [-1.981, 1.981, 9.528], [-1.981, 5.943, 9.528], [-5.943, 9.905, 9.528], [1.981, 1.981, 9.528], [-7.924, 5.943, 9.528], [0.0, 5.943, 9.528], [-3.962, 5.943, 9.528], [-7.924, 9.905, 9.528], [0.0, 1.981, 9.528], [-5.943, 7.924, 9.528], [-1.981, 3.962, 9.528], [-5.943, 3.962, 9.528], [-9.905, 7.924, 9.528], [1.981, 3.962, 9.528], [-7.924, 7.924, 7.5], [-3.962, 3.962, 7.5], [-3.962, 7.924, 7.5], [0.0, 0.0, 7.5], [0.0, 3.962, 7.5], [-5.943, 5.943, 7.549], [-1.981, 1.981, 7.549], [-1.981, 5.943, 7.549], [-5.943, 9.905, 7.549], [-9.905, 9.905, 7.549], [-5.943, 5.943, 5.614], [-1.981, 1.981, 5.614], [-1.981, 5.943, 5.614], [-5.943, 9.905, 5.614], [-9.905, 9.905, 5.614], [-7.924, 5.943, 5.5], [0.0, 5.943, 5.5], [-3.962, 5.943, 5.5], [-7.924, 9.905, 5.5], [0.0, 1.981, 5.5], [-5.943, 7.924, 5.5], [-1.981, 3.962, 5.5], [-5.943, 3.962, 5.5], [-9.905, 7.924, 5.5], [1.981, 3.962, 5.5], [-7.908, 15.795, 19.266], [-5.204, 15.143, 19.195], [-10.585, 16.488, 19.22], [-13.234, 17.184, 18.583], [-15.816, 17.81, 19.248], [-14.411, 22.444, 18.532], [-7.207, 13.19, 19.046], [-16.42, 20.44, 19.14], [-9.891, 13.821, 18.952], [-8.587, 18.438, 19.068], [-11.189, 19.112, 19.153], [-13.841, 19.797, 19.144], [-8.733, 12.69, 21.447], [-17.986, 19.917, 21.392], [-7.43, 17.301, 21.468], [-10.089, 17.914, 21.524], [-12.717, 18.594, 21.415], [-15.365, 19.233, 21.542], [-6.737, 14.648, 21.449], [-15.988, 21.91, 21.401], [-9.424, 15.311, 21.452], [-12.088, 15.966, 21.401], [-14.685, 16.61, 21.408], [-13.384, 21.24, 21.414], [-8.271, 14.196, 23.778], [-17.516, 21.46, 23.778], [-10.912, 14.857, 23.778], [-9.592, 19.479, 23.778], [-12.233, 20.14, 23.778], [-14.874, 20.8, 23.778], [-6.29, 16.177, 23.778], [-15.535, 23.441, 23.778], [-8.931, 16.838, 23.778], [-11.573, 17.498, 23.778], [-14.214, 18.158, 23.778], [-16.856, 18.819, 23.778], [-7.844, 15.692, 26.086], [-5.202, 15.032, 26.086], [-10.485, 16.352, 26.086], [-13.126, 17.013, 26.086], [-15.768, 17.673, 26.086], [-14.447, 22.296, 26.086], [-7.183, 13.051, 26.086], [-16.428, 20.315, 26.086], [-9.825, 13.711, 26.086], [-8.504, 18.334, 26.086], [-11.145, 18.994, 26.086], [-13.787, 19.654, 26.086]]}, "notes_on_the_results": {"warnings": ["This interface has reacted: the film has pulled 2 F out of place, breaking each one's shortest bond to the ceramic. So these works are not those of an intact interface.", "The ceramic's top, from which the height is taken, is at its highest F, and 1.18 Å above the bare face's. Of the atoms in its outer 1 Å, 2 of 5 F have risen by 1.13 to 1.18 Å, 5 of 5 K have risen by 0.17 to 0.41 Å and 1 of 5 F has sunk by 0.11 Å. The rest have kept their heights within 0.1 Å.", "In every placing that PET-MAD tried, some atom left its layer, so this interface is not abrupt."]}, "run_times": ["search of a film's placings with PET-MAD (123 atoms): 109 s on 16 vCPUs (AMD EPYC).", "r²SCAN+rVV10 relaxation of a slab, 5 runs (48 to 123 atoms): 41 to 1,962 s each on 16 vCPUs (AMD EPYC, Intel Xeon).", "r²SCAN+rVV10 levels of a slab (123 atoms): 62 s on 16 vCPUs (AMD EPYC)."]}